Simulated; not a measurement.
{"formula": "BaAgSb", "space_group": "P6_3/mmc", "property": "lattice thermal conductivity", "of": {"temperature_K": 600}, "method": {"name": "the phonons' Boltzmann equation with three-phonon, four-phonon and isotope scattering, and wave-like tunnelling between branches, on forces from r²SCAN+rVV10", "program": "The DFT code, phono3py 4.13 and FourPhonon 1.3, with our own scripts for the force constants", "known_error": "In our tests near 300 K, some in PBEsol, crystals that were too anharmonic for this method or had imaginary modes came out at 0.3 to 4 times the measured value."}, "notes": ["The crystal is taken as perfectly ordered, and any mixing of its elements on one kind of site, as in a solid solution, would usually lower the conductivity, and greatly if their masses differ widely.", "Wavevectors q are in the reciprocal axes of the conventional cell.", "The values leave out spin–orbit coupling.", "The remaining notes are on the crystal's structure and ground state.", "With spin–orbit coupling a gap in r²SCAN+rVV10 is usually too narrow, so it needn't be nearer the real one than the gap without."], "caution": "Some of these results are doubtful; see the notes after them.", "structure": {"cell": {"a": 4.843, "c": 9.202}, "sites": [["Ba", "2a", 0, 0, 0], ["Ag", "2c", "1/3", "2/3", 0.25], ["Sb", "2d", "1/3", "2/3", 0.75]], "relaxed_in": "r²SCAN+rVV10", "starting_structure": "a calculated one from the Materials Project"}, "values": {"conductivity_W_per_m_K": null}, "ground_state": {"method": "r²SCAN+rVV10", "program": "dft", "energy_above_hull_meV_per_atom": 0, "magnetic_order": "none"}, "notes_on_the_results": {"notes": ["The conductivity isn't settled, since in displacements as large as thermal motion's at 600 K the cubic forces are 30.5% of the harmonic ones, and we trust force constants of the lattice at rest only up to 30%. Its phonons' widths are on average 4.2% of their frequencies. The fitted force constants give no imaginary phonon.", "The solution itself came to 1.48 W/(m K), as a mean over directions. That and the figures below may be far off, and count as no values. In our tests, crystals that were too anharmonic mostly came out at 0.4 to 0.9 times their measured conductivities, but CuI at 4 times. The force constants were fitted to the forces in 92 randomly displaced supercells, without the long-range forces of Born charges, for which the crystal's gap in r²SCAN+rVV10 is too narrow.", "By direction, the solution came to 1.63 W/(m K) in the plane of a and b, and 1.18 along c.", "The heat capacity is 1.32 MJ/(m³ K). In displacements as large as classical thermal motion's, the cubic forces are 30% of the harmonic ones. The strongest bonds set that figure, which says little of a loosely held atom. Over all the modes, most of which carry little heat, the phonons' widths are on average 4.2% of their frequencies. Four-phonon collisions make 18% of the scattering of those that carry the heat.", "Half of the heat is carried by phonons below 42 cm⁻¹, and nine tenths below 78, in a spectrum that reaches 162 and whose widest gap runs from 124 to 134. Half is carried by free paths of over 14 nm, in modes that hold 1.8% of the heat capacity. Half is carried by phonons that are faster than 1.9 km/s, and half by those that live longer than 7.5 ps. These medians follow whichever modes still carry the heat, so more scattering can raise them.", "By frequency, 12% of the heat is carried below 20 cm⁻¹, and from there, in steps of 10 cm⁻¹, the shares are 18, 17, 18, 15, 6, 5, 3 and 2%, with 4% above 100. By branch, counted from the lowest at each wavevector, the first 6 carry 21, 20, 32, 5, 6 and 3%, and the other 12 together 14%.", "These are the 8 modes with the largest shares of the heat on this mesh of 2,025 wavevectors, each with its number of equivalent wavevectors, its frequency, speed and lifetime, and their joint share: branch 3 at q = (1/15, 0, 0), ×6, 21 cm⁻¹, 3.9 km/s, 34 ps, 4.7%; branch 3 at q = (1/15, 0, 1/9), ×12, 24 cm⁻¹, 3.7 km/s, 20 ps, 3.9%; branch 3 at q = (0, 0, 1/9), ×2, 12 cm⁻¹, 2.9 km/s, 170 ps, 3.4%; branch 3 at q = (1/15, 1/15, 1/9), ×12, 38 cm⁻¹, 3.6 km/s, 14 ps, 2.2%; branch 1 at q = (1/15, 0, 1/9), ×12, 13 cm⁻¹, 1.9 km/s, 40 ps, 2.0%; branch 2 at q = (1/15, 0, 0), ×6, 12 cm⁻¹, 2.2 km/s, 41 ps, 1.9%; branch 3 at q = (2/15, 0, 1/9), ×12, 43 cm⁻¹, 3.6 km/s, 12 ps, 1.8%; branch 3 at q = (1/15, 1/15, 0), ×6, 36 cm⁻¹, 3.8 km/s, 19 ps, 1.7%. The modes nearest Γ also stand for the longer waves that the mesh misses, so their shares, and those of the lowest frequencies, depend on the mesh. The four-phonon rates are sampled at random, so the lifetime and share of a mode that is scattered mostly that way can be far off.", "It would be 24% higher without four-phonon scattering, the same with one isotope of each element, and the same by relaxation times. Tunnelling between modes gives 5% of it, or 0.08 W/(m K), which is left out of the shares of the heat above. Our own correction for the longest sound waves, which phono3py's mesh samples poorly, gives 8% of the conductivity. In grains of 100 nm, whose walls scatter every phonon, it is 1.17 W/(m K), or 79% as much. Of the heat in those grains, tunnelling aside, half is carried below 46 cm⁻¹ and nine tenths below 83, and the lowest three branches carry 67%. With the bulk crystal's tunnelling, the conductivity within such a grain is 1.31 W/(m K) along a, 1.31 along b and 0.89 along c. Tunnelling isn't calculated again for the mean values without four-phonon scattering, with one isotope of each element and in grains, but is held at 0.08 W/(m K).", "By the fitted force constants, the lowest optical mode at Γ is 58 cm⁻¹, moving the atoms mostly perpendicular to c, with 56% of its kinetic energy on Ag and 44% on Sb; and the lowest mode of the waves that double the cell, at A, is 35 cm⁻¹, moving the atoms mostly perpendicular to c, with 35% of its kinetic energy on Ba, 33% on Ag and 32% on Sb. Under 40 cm⁻¹ the fit can be off by tens of cm⁻¹, and can hide a weak instability.", "At 600 K its phonons are strongly damped. Heat then also shifts their frequencies, which is left out, and can change the value by a third or more.", "A separate calculation of its harmonic spectrum, by frozen waves, found no imaginary mode at its own wavevectors.", "The remaining notes are on the crystal's structure and ground state.", "In r²SCAN+rVV10, a gap as narrow as this crystal's is often half the real one, or less."]}, "run_times": {"this_property": ["Drawing of randomly displaced supercells: 1 s on 4 vCPUs (AMD EPYC).", "r²SCAN+rVV10 single point, 96 runs: from 12 s (18 atoms, 3×3×3 k-mesh) to 44 s (30 atoms, 48 k-points) on 16 vCPUs, summing to 37 min.", "phono3py and FourPhonon, phonon Boltzmann transport with three-phonon scattering and randomly sampled four-phonon processes, after a fit of force constants to given forces (6 atoms, 2,025 three-phonon q-points): 2.5 min on 16 vCPUs (AMD EPYC).", "Together these used 10 vCPU-hours."]}}